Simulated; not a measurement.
{"formula": "Ba4SrO5", "space_group": "I4/m", "property": "point defect", "of": {"defect": "Cl on O's site", "site": ["O", "2b", 0, 0, 0.5]}, "method": {"name": "HSE06 supercell at one k-point, with the atoms held where r²SCAN left them after a search in PBEsol, and corrected for its size", "program": "VASP 6.6.1, with our DFT code for the band gap and the permittivities, and pydefect 0.10.1 for the correction", "known_error": "Twenty donors' levels were 0.13 eV from measured ones on average, but the eight deeper than 0.1 eV were 0.3 off and the worst 1.2."}, "notes": ["Charges from +1 to −1 were calculated, in a supercell of 50 atoms whose images lie 10.2 Å apart. There, at one mean-value k-point, away from Γ, VASP relaxed nine defect structures with PBEsol, and then, with r²SCAN, the best at each charge that the defect held. A relaxation stops, often at its first step in the second functional, once it is predicted to gain under 4 meV more in the first or 8 meV in the second, and that gain is counted. One that runs out of steps may have up to 50 meV left. The size correction (after Kumagai and Oba) uses a static permittivity of 44 to 67 by axis. Of two sites it is on the one that is lowest at a charge of +1, by 0.08 eV in PBEsol. Its other charges were started only there, and on another site its levels may differ.", "Only the nearest neighbours are listed, so longer bonds may be left out.", "The remaining notes are on the crystal's structure and ground state.", "The gap in r²SCAN is typically 20 to 30% too narrow, by our tests."], "caution": "Some of these results are doubtful; see the notes after them.", "values": {"host_band_gap_eV": 3.49, "stable_charges": [1, 0], "transition_levels": [{"charges": "+1/0", "above_valence_band_eV": 3.49, "below_conduction_band_eV": 0.0, "kind": "shallow donor"}]}, "structure": {"cell": {"a": 8.648, "c": 5.472}, "sites": [["Ba", "8h", 0.2024, 0.3985, 0], ["Sr", "2a", 0, 0, 0], ["O", "2b", 0, 0, 0.5], ["O", "8h", 0.0953, 0.7137, 0]], "relaxed_in": "r²SCAN", "starting_structure": "a calculated one from the Alexandria database"}, "ground_state": {"method": "r²SCAN", "program": "our DFT code", "energy_above_hull_meV_per_atom": 15, "magnetic_order": "none"}, "notes_on_the_results": {"notes": ["VASP then ran HSE06 on two of the defect's structures and on the perfect cell, with the atoms held. Those are the states that were stable in r²SCAN or might become so, and the hybrid hasn't tested any other charge. The valence-band top is the perfect cell's highest level, moved by r²SCAN's step from its k-point to the true top, and the gap of 3.5 eV is HSE06's by our DFT code.", "As the Fermi level rises through the gap, the defect's charge goes from +1 to 0. (+1/0) is shallow: no deeper state of its electron was found, and a hydrogen-like model with a calculated band mass of 0.49 free-electron masses binds it by under 0.01 eV. No negative state was found to be stable in the gap.", "Counting from the valence-band top, the study from r²SCAN's energies, in the same gap, has (+1/0) shallow, under 0.01 eV from the conduction-band bottom by a hydrogen-like model.", "At a charge of +1, it has 2 Sr at 2.94 Å and 4 Ba at 2.98 Å, where O had 4 Ba at 2.72 Å and 2 Sr at 2.74 Å.", "In HSE06 some of the charge is in a band at a charge of 0, so that state is left out.", "At a charge of −1 the extra electrons spread widely from each of the search's usual starting structures that settled in PBEsol, whose conduction band lies too low. So four distorted starting structures were relaxed again at a k-point where that band lies 0.63 eV higher. None gave a settled structure with those electrons localised in the gap. A DX centre isn't ruled out.", "These further numbers aren't settled. A state at a charge of 0 isn't counted, since some of the charge is in a band. If it is counted, then by HSE06's own states, at +1 and 0, (+1/0) lies 0.10 eV below the conduction-band bottom. The energy of so spread an electron depends on the cell. At its one k-point, the perfect crystal's lowest empty level lies 0.13 eV above the conduction-band bottom, and the electron gains up to 0.13 eV by exchange with itself.", "A shallow level's depth isn't the hybrid's own, since the model takes its mass and permittivity from the study in r²SCAN. HSE06 often makes so wide a gap too narrow, by a few tenths of an eV or, in the widest, by over 2 eV, so levels may lie further from one edge or both than is given, and one just inside the true gap may be missed."]}, "run_times": {"this_property": ["Our DFT code, r²SCAN single point (10 atoms, 45 k-points): 5 s on 4 vCPUs (AMD EPYC).", "Our DFT code, HSE06 single point with band energies (10 atoms, 45 k-points, bands at 2 k-points): 31 s on 16 vCPUs (AMD EPYC).", "Our DFT code, r²SCAN single point with band energies (10 atoms, 6×6×6 k-mesh, bands at 4 k-points): 8 s on 4 vCPUs (AMD EPYC).", "Our DFT code, r²SCAN DFPT Γ-point phonons, permittivity and Born charges with their ground state (10 atoms, 96 k-points, further k-points of its own for the field's response): 28 s on 16 vCPUs (AMD EPYC).", "pydefect, finite-size charge corrections, 9 runs: 2 to 3 s each on 4 vCPUs (AMD EPYC), summing to 26 s.", "Its runs, timed or not, include those on the perfect crystal, and the semilocal search for the defect's structures."]}}